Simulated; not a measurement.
{"formula": "Hf5ZrN4", "space_group": "C2/m", "property": "Bader charges", "method": {"name": "r²SCAN, with Bader's analysis of the density", "program": "our DFT code", "known_error": "In our tests on over 100 crystals, our DFT code's and VASP's mean charges of an element differed by 0.01 e in the median, and by about 0.3 e at most, in perchlorates, where our DFT code's match a calculation with all the electrons."}, "notes": ["Sites are numbered by element in the order of the structure's list, and are given only where an element's atoms differ by 0.05 e or more.", "A Bader charge is not an oxidation state: in a salt it's usually smaller, and in an alloy it also counts how the atoms share the space.", "Our own script averages the atoms' charges, and gives any maximum of the density on a bond between two like atoms of a non-metal or metalloid to those atoms.", "Electrons between the atoms, as in an electride, count as an atom's unless the density has a maximum there.", "The values leave out spin–orbit coupling."], "structure": {"cell": {"a": 13.781, "b": 3.229, "c": 6.48, "beta": 103.81}, "sites": [["Hf", "2a", 0, 0, 0], ["Hf", "4i", 0.3296, 0, 0.1755], ["Hf", "4i", 0.3351, 0, 0.6572], ["Zr", "2c", 0, 0, 0.5], ["N", "4i", 0.1681, 0, 0.5821], ["N", "4i", 0.4963, 0, 0.2441]], "relaxed_in": "r²SCAN", "starting_structure": "a calculated one from the Alexandria database"}, "values": {"mean_charges_e": {"Hf": 1.22, "Zr": 1.94, "N": -2.0}, "charges_of_unlike_sites_e": {"Hf1": 1.27, "Hf2": 1.07, "Hf3": 1.33}, "mean_basin_volumes_Å3": {"Hf": 16.1, "Zr": 11.3, "N": 12.0}}, "ground_state": {"method": "r²SCAN", "program": "our DFT code", "energy_above_hull_meV_per_atom": 76, "magnetic_order": "none"}, "run_times": {"this_property": ["Our DFT code, r²SCAN single point with Bader charges (10 atoms, 648 k-points): 18 s on 16 vCPUs (AMD EPYC)."]}}